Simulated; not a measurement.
{"formula": "CaIn6Bi", "space_group": "Cmmm", "property": "orbital make-up of the electronic states", "method": {"name": "r²SCAN, with Löwdin's projections of the states", "program": "our DFT code", "known_error": "In our tests on 61 crystals, our DFT code and VASP agreed within 0.05 eV on a centre and 1 point on a share nine times in ten, but another choice of orbitals often changes a share by 10 to 60% of itself, and typically moves a centre by 0.1 eV, or by 0.3 for an early metal's d and 0.7 for a metal's p."}, "notes": ["Our DFT code projects the states on free atoms' orbitals, made orthogonal by Löwdin's method, and our own script averages over energy, so counts and shares are approximate.", "A shell's centre is the mean energy of the middle 80% of its filled states, over all its element's atoms, and its marks are the means around their 10% and 90% points. Its count includes its share of the bonds, so a formally empty shell has one too.", "Energies are from the Fermi level, and states are counted down to −17 eV. A shell may have gaps between its marks, so its centre is a mean and needn't be a level. Weight in a distant band can pull a mark far out, and the centre too.", "Densities of states are of both spins, and are converged to about 5%, except beside narrow peaks and in dips. Those at the Fermi level are averaged over about 0.1 eV, so beside a steep edge they take in its tail.", "The rest of the states lies in shells that aren't named, such as most elements' outer s, or in no orbital, as between the atoms. Most metals' empty p shells aren't projected on, so their neighbours' counts and shares take in part of that weight.", "The empty d shell of Ca is projected on for the shares, and not for the counts.", "The d shell of Ca is wide enough to take in part of the neighbours' states, so its weight at the Fermi level can be too high.", "These states are calculated without spin–orbit coupling, which would split Bi 6p and In 5p."], "structure": {"cell": {"a": 6.962, "b": 11.237, "c": 5.634}, "sites": [["Ca", "2a", 0, 0, 0], ["In", "4e", 0.25, 0.25, 0], ["In", "4h", 0.2844, 0, 0.5], ["In", "4j", 0, 0.2189, 0.5], ["Bi", "2b", 0.5, 0, 0]], "relaxed_in": "r²SCAN", "starting_structure": "a calculated one from the Alexandria database"}, "values": {"filled_shells": {"In 5s": {"electrons_per_atom": 1.4, "centre_eV": -4.73, "lower_mark_eV": -7.8, "upper_mark_eV": -1.2}, "In 5p": {"electrons_per_atom": 1.8, "centre_eV": -3.12, "lower_mark_eV": -7.9, "upper_mark_eV": -0.5}, "Bi 6s": {"electrons_per_atom": 1.7, "centre_eV": -10.81, "lower_mark_eV": -11.7, "upper_mark_eV": -4.4}, "Bi 6p": {"electrons_per_atom": 3.2, "centre_eV": -2.94, "lower_mark_eV": -6.6, "upper_mark_eV": -0.7}}, "states_at_the_fermi_level_per_eV_per_atom": 0.5, "mean_states_per_eV_per_atom_in_ranges_from_the_fermi_level": {"−1.5 to 0 eV": 0.47, "−0.3 to 0 eV": 0.47, "0 to 0.3 eV": 0.5, "0 to 1.5 eV": 0.48}, "shares_at_the_fermi_level_percent": {"In 5p": 58, "In 5s": 17, "Bi 6p": 10, "Ca 3d": 10, "Bi 6s": 2, "the rest": 3}, "states_at_the_fermi_level_per_eV_per_atom_of_its_element": {"Ca 3d": 0.38, "In 5s": 0.12, "In 5p": 0.38, "Bi 6s": 0.063, "Bi 6p": 0.4}}, "ground_state": {"method": "r²SCAN", "program": "our DFT code", "energy_above_hull_meV_per_atom": 108, "magnetic_order": "none"}, "notes_on_the_results": {"notes": ["Within 1.5 eV of the Fermi level the density of states, per eV and atom and averaged over about 0.1 eV, is highest (0.55) at +1.35 eV. Within 1.5 eV of the Fermi level it is lowest (0.40) at +1.05 eV."]}, "run_times": {"this_property": ["Our DFT code, r²SCAN single point with density of states, 2 runs (8 atoms, 252 k-points, 1,452-point k-mesh for the density of states): 17 to 25 s each on 16 vCPUs (AMD EPYC).", "Of these, the runs added for the analysis of the shells (methods run: r²SCAN) used 6.7 vCPU-minutes.", "Of these, the runs added for the analysis of the Fermi level (methods run: r²SCAN) used 4.5 vCPU-minutes.", "A calculation may also rest on runs that weren't added for it."]}}